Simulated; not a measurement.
{"material": "amorphous SiO₂/largely crystalline HfO₂ with an oxide layer of 75% Ca and 25% V", "family": "dipole layers between amorphous silica and largely crystalline hafnia", "design": {"dopant": "Ca", "codopant": "V", "share": 25}, "added_cations_1e14_per_cm2": {"Ca": 5.44, "V": 1.81}, "method": "Learned potentials made this structure. NEP89 quenched the two films, and PET-MAD relaxed them, and then, with every mass set to 25 u, melted the middle of the stack at 5000 K, held it at 3200 K for 4.5 ps, cooled it to 1400 K in 9 ps and then to 100 K, and relaxed it. r²SCAN at 500 eV (PAW, Γ point, dipole correction) then relaxed it for up to 12 steps, towards 0.12 eV/Å. Atoms tagged 0 stayed where the potentials put them, and those tagged 2 moved as one body. The undoped stacks' and crystalline oxides' values were calculated beforehand in the DFT code, with the same PAW files. A threshold shift is the vacuum step of a blank, which is the same stack with a layer of HfO₂, less this stack's.", "check_against_measurements": "This method missed its check: for six elements, differences between mean shifts were 0.32 V off, where 0.25 was allowed and predicting no change gives 0.44. That supports a large change's direction, and not its size. The other quantities are unchecked. No measured shift was compared for Ca. No measured shift was compared for V.", "limits": "There is no silicon channel, gate metal or fixed charge, and the layer was put at the interface by hand. The potentials have no explicit long-range electrostatics. PET-MAD's energies favour large dipoles more than r²SCAN's do, so it probably exaggerates differences between layers. The slab's free faces can set its gap. The melt's height is fixed by an assumed volume for each oxide, which the added thickness mostly repeats.", "note": "This is one small glass. Its step scatters from glass to glass by 0.6 to 1.2 V, depending on the layer, so only the mean of many is a prediction. A state's shares are as the DFT code divides it among the atoms, and another division would give other shares.", "zero_of_the_shifts": "The blank only adds HfO₂ to HfO₂, which should shift nothing, yet its vacuum step lies 0.26 ± 0.05 V from that of the stack with no layer, for an unknown cause. So the zero of these shifts is unsure by about that much, and those from the blank were mostly more negative than the measured ones.", "threshold_shift_of_all_cells_V": {"mean": -0.585, "standard_error": 0.078, "cells": 127, "mean_from_the_stack_with_no_layer": -0.326}, "r2SCAN": {"vacuum_step_hafnia_less_silica_eV": -0.711, "slab_gap_eV": 2.441, "highest_filled_state_shares": {"Si": 0.04, "O": 0.94, "Hf": 0.0, "Ca": 0.01, "V": 0.0}, "lowest_empty_state_shares": {"Si": 0.0, "O": 0.23, "Hf": 0.04, "Ca": 0.01, "V": 0.73}, "threshold_shift_V": -0.536, "largest_force_left_eV_per_angstrom": 0.104, "dopants": {"Ca": {"effective_coordination_number": 4.87, "oxygen_bond_angstrom": 2.327, "share_of_its_oxygens_on_Si": 0.48, "share_of_its_oxygens_on_Hf": 0.43}, "V": {"effective_coordination_number": 3.88, "oxygen_bond_angstrom": 1.73, "share_of_its_oxygens_on_Si": 0.33, "share_of_its_oxygens_on_Hf": 0.44}}, "Si_O_Si_bridges": 42, "oxygens_on_one_Si": 12, "O_O_bonds": 0}, "structure_from_the_learned_potentials": {"cell_angstrom": [10.5, 10.5, 29.0], "elements": "Si O O O O O O Si O Si O O Si O Si Si O O O O O O O Si O Si Si Si O Si O O Si O Si O O O Si Si O O O O O O Si Si O O O O O O Si Si O O O O O Si Si O O O O Si O Si O Si Hf O O Hf O O Hf Hf Hf O O Hf O O Hf O O O O O O Hf Hf O O Hf O O O O O O O O Hf O O Hf O O Hf Hf O O Hf O O O O O O Hf O Hf O O O Hf O O O Hf Hf Hf Hf O O O O O Hf Hf Ca O O O Ca O V O O Ca O V O Ca O Ca O O Ca", "tags": "1110101010101110100110010101011000111110100101100001110011010011010000012111122211122211212122121112111211122212212212112221211112122121212122221111111111111111111", "positions_angstrom": [[6.286, 2.232, 11.228], [2.245, 2.912, 12.158], [9.9, 7.304, 19.6], [4.388, 4.452, 6.13], [3.84, 6.941, 10.03], [7.135, 4.186, 6.063], [4.819, 2.138, 11.946], [8.097, 5.47, 6.439], [2.833, 0.435, 11.822], [2.338, 1.19, 5.875], [6.317, 1.312, 9.878], [5.652, 2.505, 7.508], [4.994, 8.044, 9.622], [7.759, 5.828, 10.217], [7.897, 1.744, 13.86], [0.326, 8.301, 8.5], [9.154, 8.987, 15.07], [5.387, 7.601, 8.108], [7.51, 8.94, 7.041], [7.287, 0.31, 14.54], [9.6, 1.982, 18.02], [2.685, 3.723, 7.842], [7.8, 0.941, 7.632], [9.964, 3.448, 9.924], [9.202, 10.196, 5.486], [3.69, 9.562, 11.578], [0.176, 9.542, 5.817], [6.058, 8.1, 12.286], [9.549, 5.746, 5.738], [3.291, 1.971, 11.443], [10.233, 5.088, 9.822], [5.148, 8.707, 5.846], [6.307, 1.23, 8.279], [0.181, 9.492, 7.431], [2.336, 7.369, 10.615], [6.228, 3.803, 10.748], [9.459, 7.736, 9.297], [6.257, 8.072, 10.63], [7.13, 4.468, 9.539], [5.132, 10.328, 6.102], [9.334, 5.832, 14.157], [1.743, 5.409, 5.902], [5.978, 4.854, 8.344], [4.984, 9.384, 12.519], [0.517, 6.892, 7.709], [3.273, 2.026, 9.794], [2.14, 5.254, 15.183], [0.481, 6.482, 6.135], [0.49, 7.967, 5.35], [2.345, 2.781, 5.417], [3.814, 0.568, 5.557], [4.18, 9.441, 10.004], [1.522, 8.367, 9.556], [10.044, 3.04, 11.459], [2.765, 4.144, 6.272], [6.256, 7.944, 6.777], [8.36, 3.299, 9.426], [1.801, 6.002, 11.14], [8.501, 5.274, 8.014], [2.589, 8.408, 11.854], [6.557, 0.323, 5.44], [7.849, 10.387, 6.37], [7.653, 9.203, 14.525], [2.68, 5.394, 13.713], [1.267, 0.123, 5.245], [0.702, 2.642, 9.162], [5.297, 0.058, 7.728], [2.272, 2.344, 8.588], [1.971, 1.234, 7.458], [5.749, 4.013, 6.954], [7.004, 6.656, 6.159], [9.096, 6.14, 9.337], [10.015, 2.154, 23.32], [4.646, 0.377, 19.633], [7.141, 3.821, 20.008], [0.65, 5.652, 19.705], [9.723, 9.302, 17.92], [3.617, 3.903, 23.746], [2.175, 7.402, 22.225], [4.766, 5.651, 23.313], [3.207, 3.945, 18.172], [4.619, 7.437, 19.878], [4.488, 5.697, 18.066], [10.013, 5.653, 23.328], [6.015, 5.652, 21.728], [6.057, 0.401, 23.694], [0.606, 2.141, 19.551], [9.883, 4.095, 19.422], [8.865, 7.404, 23.755], [1.169, 6.602, 15.615], [8.869, 0.41, 23.754], [1.824, 0.385, 19.918], [8.866, 3.902, 23.75], [4.764, 9.149, 23.318], [0.629, 9.171, 19.6], [0.765, 9.147, 21.743], [7.146, 0.434, 20.13], [8.302, 3.735, 18.241], [9.853, 0.352, 19.963], [0.808, 3.905, 23.693], [7.159, 7.409, 20.082], [0.769, 4.266, 15.06], [9.482, 6.877, 16.778], [3.293, 9.15, 21.931], [7.214, 9.214, 18.196], [1.75, 8.749, 17.904], [3.247, 7.297, 18.349], [8.544, 2.155, 21.931], [0.809, 0.403, 23.693], [7.43, 7.404, 22.221], [1.888, 5.708, 18.192], [3.617, 7.401, 23.745], [10.016, 9.153, 23.33], [5.81, 5.632, 19.609], [8.543, 9.156, 21.944], [3.289, 5.652, 21.929], [8.433, 0.381, 18.585], [0.772, 2.152, 21.737], [4.606, 3.904, 19.811], [1.021, 10.49, 15.899], [0.763, 5.656, 21.741], [3.296, 2.15, 21.936], [6.058, 3.908, 23.693], [5.622, 2.14, 19.555], [3.618, 0.4, 23.749], [5.736, 9.194, 19.665], [9.119, 4.244, 16.472], [1.733, 2.411, 17.92], [4.451, 2.35, 17.789], [7.431, 0.405, 22.226], [1.942, 7.454, 20.106], [8.542, 5.655, 21.94], [6.057, 7.398, 23.689], [8.347, 7.489, 18.342], [7.428, 3.905, 22.221], [0.318, 8.741, 16.212], [4.764, 2.152, 23.325], [3.084, 4.442, 16.201], [6.018, 2.158, 21.743], [7.383, 5.652, 18.191], [0.807, 7.404, 23.703], [6.018, 9.148, 21.736], [2.179, 3.901, 22.22], [2.18, 0.401, 22.222], [5.724, 1.801, 15.941], [7.427, 8.591, 13.039], [4.61, 8.914, 17.879], [1.879, 3.868, 20.079], [4.075, 5.29, 12.054], [7.425, 1.759, 12.255], [4.828, 8.846, 16.11], [7.078, 2.003, 18.003], [4.319, 10.404, 15.745], [0.487, 1.342, 12.405], [5.447, 6.743, 12.771], [9.956, 5.545, 15.604], [7.12, 2.836, 14.703], [0.705, 4.757, 12.547], [6.475, 8.532, 15.504], [3.001, 0.43, 17.773], [9.51, 1.672, 13.995], [3.671, 7.676, 15.951], [0.188, 2.175, 15.965]]}, "structure_after_r2SCAN": {"cell_angstrom": [10.5, 10.5, 29.0], "elements": "Si O O O O O O Si O Si O O Si O Si Si O O O O O O O Si O Si Si Si O Si O O Si O Si O O O Si Si O O O O O O Si Si O O O O O O Si Si O O O O O Si Si O O O O Si O Si O Si Hf O O Hf O O Hf Hf Hf O O Hf O O Hf O O O O O O Hf Hf O O Hf O O O O O O O O Hf O O Hf O O Hf Hf O O Hf O O O O O O Hf O Hf O O O Hf O O O Hf Hf Hf Hf O O O O O Hf Hf Ca O O O Ca O V O O Ca O V O Ca O Ca O O Ca", "tags": "1110101010101110100110010101011000111110100101100001110011010011010000012111122211122211212122121112111211122212212212112221211112122121212122221111111111111111111", "positions_angstrom": [[6.258, 2.223, 11.221], [2.206, 2.892, 12.145], [9.845, 7.188, 19.42], [4.388, 4.452, 6.13], [3.86, 6.963, 10.024], [7.135, 4.186, 6.063], [4.791, 2.122, 11.934], [8.097, 5.47, 6.439], [2.797, 0.426, 11.802], [2.338, 1.19, 5.875], [6.303, 1.303, 9.873], [5.652, 2.505, 7.508], [4.989, 8.081, 9.602], [7.731, 5.836, 10.204], [7.843, 1.777, 13.831], [0.326, 8.301, 8.5], [9.122, 8.994, 14.981], [5.387, 7.601, 8.108], [7.51, 8.94, 7.041], [7.255, 0.347, 14.537], [9.544, 1.884, 17.891], [2.685, 3.723, 7.842], [7.8, 0.941, 7.632], [9.952, 3.448, 9.905], [9.202, 10.196, 5.486], [3.673, 9.573, 11.557], [0.176, 9.542, 5.817], [6.091, 8.181, 12.22], [9.549, 5.746, 5.738], [3.259, 1.961, 11.437], [10.212, 5.091, 9.825], [5.148, 8.707, 5.846], [6.307, 1.23, 8.279], [0.181, 9.492, 7.431], [2.346, 7.37, 10.596], [6.213, 3.792, 10.739], [9.456, 7.74, 9.293], [6.278, 8.159, 10.568], [7.119, 4.463, 9.538], [5.132, 10.328, 6.102], [9.27, 5.744, 14.009], [1.743, 5.409, 5.902], [5.978, 4.854, 8.344], [4.985, 9.432, 12.476], [0.517, 6.892, 7.709], [3.268, 2.022, 9.79], [2.104, 5.216, 15.093], [0.481, 6.482, 6.135], [0.49, 7.967, 5.35], [2.345, 2.781, 5.417], [3.814, 0.568, 5.557], [4.15, 9.462, 9.979], [1.528, 8.38, 9.545], [10.022, 3.045, 11.436], [2.765, 4.144, 6.272], [6.256, 7.944, 6.777], [8.347, 3.3, 9.405], [1.801, 6.001, 11.083], [8.501, 5.274, 8.014], [2.607, 8.393, 11.847], [6.557, 0.323, 5.44], [7.849, 10.387, 6.37], [7.629, 9.243, 14.454], [2.674, 5.415, 13.64], [1.267, 0.123, 5.245], [0.696, 2.653, 9.14], [5.297, 0.058, 7.728], [2.272, 2.344, 8.588], [1.971, 1.234, 7.458], [5.749, 4.013, 6.954], [7.004, 6.656, 6.159], [9.079, 6.144, 9.34], [9.94, 2.044, 23.174], [4.588, 0.268, 19.48], [7.084, 3.714, 19.861], [0.581, 5.545, 19.564], [9.68, 9.213, 17.788], [3.542, 3.793, 23.6], [2.1, 7.292, 22.079], [4.691, 5.541, 23.166], [3.144, 3.848, 18.063], [4.559, 7.34, 19.754], [4.432, 5.609, 17.935], [9.938, 5.544, 23.182], [5.94, 5.542, 21.582], [5.982, 0.291, 23.548], [0.535, 2.036, 19.415], [9.821, 3.989, 19.286], [8.791, 7.295, 23.609], [1.11, 6.546, 15.523], [8.794, 0.3, 23.608], [1.757, 0.28, 19.771], [8.792, 3.792, 23.604], [4.689, 9.039, 23.172], [0.562, 9.072, 19.462], [0.69, 9.037, 21.597], [7.078, 0.334, 19.976], [8.248, 3.635, 18.094], [9.775, 0.246, 19.823], [0.733, 3.795, 23.547], [7.101, 7.301, 19.928], [0.742, 4.237, 14.903], [9.388, 6.825, 16.583], [3.218, 9.04, 21.785], [7.16, 9.106, 18.05], [1.706, 8.658, 17.776], [3.186, 7.2, 18.24], [8.47, 2.045, 21.785], [0.734, 0.294, 23.547], [7.356, 7.294, 22.075], [1.824, 5.61, 18.058], [3.542, 7.292, 23.599], [9.941, 9.043, 23.184], [5.762, 5.533, 19.46], [8.469, 9.046, 21.798], [3.214, 5.542, 21.783], [8.37, 0.282, 18.433], [0.697, 2.043, 21.591], [4.55, 3.806, 19.675], [1.008, 10.429, 15.773], [0.688, 5.547, 21.595], [3.221, 2.041, 21.79], [5.983, 3.799, 23.547], [5.568, 2.036, 19.41], [3.543, 0.29, 23.603], [5.681, 9.091, 19.515], [9.126, 4.166, 16.358], [1.671, 2.312, 17.793], [4.374, 2.246, 17.663], [7.356, 0.295, 22.08], [1.875, 7.347, 19.965], [8.468, 5.545, 21.794], [5.982, 7.288, 23.543], [8.286, 7.386, 18.181], [7.353, 3.795, 22.075], [0.304, 8.69, 16.095], [4.689, 2.042, 23.179], [3.022, 4.354, 16.093], [5.943, 2.048, 21.596], [7.335, 5.546, 18.041], [0.732, 7.294, 23.557], [5.943, 9.038, 21.59], [2.104, 3.792, 22.074], [2.106, 0.291, 22.076], [5.604, 1.793, 15.791], [7.461, 8.725, 12.922], [4.557, 8.797, 17.727], [1.818, 3.764, 19.935], [4.132, 5.354, 12.056], [7.406, 1.734, 12.221], [4.772, 8.767, 15.957], [7.015, 1.915, 17.848], [4.256, 10.326, 15.617], [0.422, 1.344, 12.398], [5.528, 6.811, 12.719], [9.894, 5.487, 15.463], [7.012, 2.878, 14.599], [0.694, 4.762, 12.493], [6.443, 8.507, 15.368], [2.951, 0.33, 17.648], [9.451, 1.709, 13.976], [3.62, 7.608, 15.754], [0.197, 2.151, 15.89]]}, "run_times": ["melt and quench of 2 cells with the learned potential PET-MAD, 64 runs (163 atoms): 2,409 to 5,309 s each on 4 vCPUs (AMD EPYC, Intel Xeon).", "r²SCAN relaxation, 127 runs (163 atoms): 123 to 1,104 s each on 16 vCPUs (AMD EPYC, Intel Xeon).", "HSE06 single point, 4 runs (163 atoms): 705 to 958 s each on 16 vCPUs (AMD EPYC, Intel Xeon)."]}